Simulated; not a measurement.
{"formula": "Mg4TeSe3", "space_group": "R3m", "property": "point defect", "of": {"defect": "Se vacancy", "site": ["Se", "3a", 0, 0, 0.5547]}, "method": {"name": "DD-RSH-CAM supercell at one k-point, with the atoms held where r²SCAN+rVV10 left them after a search in PBEsol, and corrected for its size", "program": "VASP 6.6.1, with our DFT code for the band gap and the permittivities, and pydefect 0.10.1 for the correction", "known_error": "Seven anion vacancies' levels were 0.2 eV from measured ones on average."}, "notes": ["The remaining notes are on the crystal's structure and ground state.", "The gap in r²SCAN+rVV10 is typically 20 to 30% too narrow, by our tests.", "With spin–orbit coupling a gap in r²SCAN+rVV10 is usually too narrow, so it needn't be nearer the real one than the gap without."], "caution": "Some of these results are doubtful; see the notes after them.", "structure": {"cell": {"a": 4.278, "c": 42.023}, "sites": [["Mg", "3a", 0, 0, 0], ["Mg", "3a", 0, 0, 0.2403], ["Mg", "3a", 0, 0, 0.4936], ["Mg", "3a", 0, 0, 0.7467], ["Te", "3a", 0, 0, 0.3065], ["Se", "3a", 0, 0, 0.0611], ["Se", "3a", 0, 0, 0.5547], ["Se", "3a", 0, 0, 0.8078]], "relaxed_in": "r²SCAN+rVV10", "starting_structure": "a calculated one, made by putting other elements into a structure from the Materials Project or the Crystallography Open Database and relaxing it with the learned potential PET-OMat"}, "values": {"host_band_gap_eV": 3.23, "stable_charges": [2, 0, -1], "further_charges_may_be_stable": true, "transition_levels": [{"charges": "+2/0", "above_valence_band_eV": 1.73, "below_conduction_band_eV": 1.5}, {"charges": "0/-1", "above_valence_band_eV": 3.08, "below_conduction_band_eV": 0.15}]}, "ground_state": {"method": "r²SCAN+rVV10", "program": "our DFT code", "energy_above_hull_meV_per_atom": 37, "magnetic_order": "none"}, "notes_on_the_results": {"notes": ["Charges from +2 to −2 were calculated, in a supercell of 56 atoms whose images lie 11.3 Å apart. There, at one mean-value k-point, away from Γ, VASP relaxed 15 defect structures with PBEsol, and then, with r²SCAN+rVV10, the best at each charge that the defect held. A relaxation stops, often at its first step in the second functional, once it is predicted to gain under 4 meV more in the first or 8 meV in the second, and that gain is counted. One that runs out of steps may have up to 50 meV left. The size correction (after Kumagai and Oba) uses a static permittivity of 6.9. Of three sites it is on the one that is lowest at a charge of +2, by 0.28 and 0.41 eV in PBEsol. Its other charges were started only there, and on another site its levels may differ.", "VASP then ran DD-RSH-CAM on five of the defect's structures and on the perfect cell, with the atoms held. Those are the states that were stable in r²SCAN or might become so, and the hybrid hasn't tested any other charge. The valence-band top is the perfect cell's highest level, moved by r²SCAN's step from its k-point to the true top, and the gap of 3.2 eV is DD-RSH-CAM's by our DFT code. These values leave out spin–orbit coupling, which narrows the ground state's gap by 0.27 eV. DD-RSH-CAM's share of exact exchange falls from 100% at short range to 22% at long range, which is the inverse of the crystal's electronic permittivity, and is half way between at 0.4 Å.", "As the Fermi level rises through the gap, the defect's charge goes from +2 to 0, then −1. (+2/0) lies 1.73 eV above the valence-band top and 1.50 eV below the conduction-band bottom. It takes more than one electron at once (negative U), and there the charge +1 lies 0.15 eV higher. (0/−1) lies 3.08 eV above the valence-band top and 0.15 eV below the conduction-band bottom.", "Counting from the valence-band top, the study from r²SCAN+rVV10's energies, in HSE06's gap of 2.5 eV, has (+2/0) at 1.07 eV. That puts (+2/0) 1.39 eV below HSE06's conduction-band bottom.", "At a charge of +2, its 4 nearest Mg (at first 2.57 to 2.60 Å away) move about 0.8 Å outwards. At a charge of 0, its 4 nearest Mg (at first 2.57 to 2.60 Å away) move about 0.3 Å inwards. At a charge of −1, with one unpaired electron and 44% of the atoms' spin on three Mg, its 4 nearest Mg (at first 2.57 to 2.60 Å away) move about 0.4 Å inwards.", "The study in r²SCAN has these doubts, which the hybrid hasn't tested. With the Fermi level at the conduction-band bottom, Te on Se's site and a distant vacancy of Te together cost 0.6 eV less, so there this vacancy may turn into such a pair."]}, "run_times": {"this_property": ["Our DFT code, r²SCAN DFPT permittivity and Born charges with their ground state (8 atoms, 100 k-points, further k-points of its own for the field's response): 15 s on 16 vCPUs (AMD EPYC).", "Our DFT code, RPA@r²SCAN dielectric matrix at one q-point with its ground state (8 atoms, 4 k-points, 926 empty bands, 150 eV screening cutoff): 12 s on 16 vCPUs (AMD EPYC).", "Our DFT code, DD-RSH-CAM single point (8 atoms, 49 k-points): 24 s on 16 vCPUs (Intel Xeon 6975P-C).", "Our DFT code, DD-RSH-CAM's screened stand-in single point with band energies (8 atoms, 49 k-points, bands at 1 k-point): 61 s on 16 vCPUs (Intel Xeon).", "Our DFT code, r²SCAN single point, 2 runs (8 atoms): 5 s (49 k-points) and 6 s (196 k-points) on 4 vCPUs (AMD EPYC 9R45).", "Our DFT code, r²SCAN single point with band energies, 3 runs (8 atoms): from 6 s (49 k-points, bands at 8 k-points) to 15 s (49 k-points, bands at 41 k-points) on 4 vCPUs, summing to 30 s.", "Our DFT code, HSE06 single point with band energies (8 atoms, 49 k-points, bands at 1 k-point): 48 s on 16 vCPUs (Intel Xeon).", "Our DFT code, r²SCAN DFPT Γ-point phonons, permittivity and Born charges with their ground state (8 atoms, 100 k-points, further k-points of its own for the field's response): 5 s on one H100 GPU.", "pydefect, finite-size charge corrections, 20 runs: 2 to 3 s each on 4 vCPUs, summing to 49 s.", "Its runs, timed or not, include those on the perfect crystal, and the semilocal search for the defect's structures."]}}